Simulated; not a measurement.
{"formula": "CaBi2Se4", "space_group": "R-3m", "property": "band gap", "method": {"name": "HSE06, without phonons or spin–orbit coupling, but for the values that name the coupling", "program": "dft", "known_error": "In our tests on 56 compounds of Tl, Pb or Bi, HSE06 without spin–orbit coupling missed the measured gap by 0.5 eV on average, and was usually too wide."}, "notes": ["The change that spin–orbit coupling makes to the gap is from HSE06 made self-consistent with it.", "The gap with the coupling is the one to compare with measurement.", "In our tests on 16 gaps under 4 eV, HSE06 with the coupling was 0.2 eV narrower than measured on average, and it can be 1 eV narrower in an ionic crystal.", "The remaining notes are on the crystal's structure and ground state.", "The ground state's two gaps alone don't show whether spin–orbit coupling has inverted the bands."], "structure": {"cell": {"a": 4.159, "c": 39.674}, "sites": [["Ca", "3a", 0, 0, 0], ["Bi", "6c", 0, 0, 0.4257], ["Se", "6c", 0, 0, 0.131], ["Se", "6c", 0, 0, 0.2906]], "relaxed_in": "r²SCAN+rVV10", "starting_structure": "a calculated one from the Alexandria database"}, "values": {"band_gap_eV": 1.31, "gap_type": "direct", "valence_top_at": "Γ", "conduction_bottom_at": "Γ", "least_direct_gap_eV": 1.31, "band_gap_with_spin_orbit_eV": 0.56, "least_direct_gap_with_spin_orbit_eV": 0.56}, "ground_state": {"method": "r²SCAN+rVV10", "program": "dft", "energy_above_hull_meV_per_atom": 19, "band_gap_eV": 1.07, "band_gap_with_spin_orbit_eV": 0.39, "magnetic_order": "none"}, "run_times": {"this_property": ["HSE06 single point with band energies (7 atoms, 100 k-points, bands at 1 k-point): 27 s on 16 vCPUs (AMD EPYC).", "HSE06+SOC single point (7 atoms, 100 k-points): 2.1 min on 16 vCPUs (AMD EPYC).", "Together these used 41 vCPU-minutes."]}}